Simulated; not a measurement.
{"formula": "W5B21", "space_group": "P6_3/m", "property": "the elastic constants, and the bulk, shear and Young's moduli, in HSE06+D3", "method": {"name": "small strains in HSE06, starting from the crystal as relaxed in HSE06+D3", "program": "dft", "run_in": "HSE06+D3", "as_run": ["The DFT code strained the relaxed crystal in HSE06+D3. Its stresses are corrected for a coarse k-mesh by runs of r²SCAN+rVV10. r²SCAN has next to no gap there, so that correction is rough. In our tests on six metals, a third fewer k-points along each axis of the coarse mesh moved the bulk modulus by up to 1% and the shear modulus by up to 17%."], "by_quantity": ["elastic constant C₁₁, elastic constant C₁₂, elastic constant C₁₃, elastic constant C₃₃, elastic constant C₄₄, elastic constant C₆₆: HSE06+D3; perhaps far from converged in the k-mesh; in the model cell's axes, which needn't be the real crystal's", "isotropic Poisson's ratio, isotropic shear modulus, isotropic Young's modulus: HSE06+D3; perhaps far from converged in the k-mesh"], "in_general": "The crystal is relaxed in HSE06, with D3 dispersion if its ground state is in HSE06+D3 or has layers, chains or molecules, and strained slightly along each independent direction, in its magnetic order. Each cell's atoms are relaxed on a coarse k-mesh, and r²SCAN's change of stress on a fine one corrects for that, except in magnetic, correlated or nearly gapless insulators. The moduli are Hill's means at 0 K. The DFT code relaxes the crystal and each strained cell's atoms, and gives the stresses. Our own scripts combine them and fit the constants.", "caveats": ["A hybrid's shear constants of a metal may be far from converged on this k-mesh, and any instability may be the mesh's. In one test in PBE0, C₁₁ − C₁₂ ran from −29 to +86 GPa over five meshes.", "Those differ slightly, which adds to the error of any difference between the runs, and can by itself fail a check.", "The compound usually called WB₄ is really about WB₄.₂, with triangles of B in place of a third of the W on one site, at random. This is an ordered model of it. Stoichiometric WB₄, made under high pressure, is calculated apart."]}, "values": {"bulk_modulus_in_HSE06+D3_in_GPa": 317, "shear_modulus_in_HSE06+D3_in_GPa": 281, "Young's_modulus_in_HSE06+D3_in_GPa": 650}, "structure": {"cell": {"a": 8.878, "c": 6.269}, "sites": [["W", "2a", 0, 0, 0.25], ["W", "2c", "1/3", "2/3", 0.25], ["W", "6h", -0.0017, 0.3349, 0.25], ["B", "6h", 0.547, 0.3354, 0.25], ["B", "12i", 0.1108, 0.2226, 0.0019], ["B", "12i", 0.1108, 0.5539, -0.0047], ["B", "12i", 0.2198, 0.4438, -0.0033]], "relaxed_in": "HSE06+D3", "starting_structure": "a guess, made by ordering the partly filled sites of the structure that Lech et al. measured in 2015"}, "notes_on_the_results": {"notes": ["The DFT code strained the relaxed crystal in HSE06+D3. Its stresses are corrected for a coarse k-mesh by runs of r²SCAN+rVV10. r²SCAN has next to no gap there, so that correction is rough. In our tests on six metals, a third fewer k-points along each axis of the coarse mesh moved the bulk modulus by up to 1% and the shear modulus by up to 17%.", "Elastic constants in GPa (atoms relaxed under strains of about 2%, x along a and y in the plane of a and b): C₁₁ = 693, C₁₂ = 114, C₁₃ = 158, C₃₃ = 609, C₄₄ = 299.", "A polycrystal, by Hill's mean: bulk modulus 317 GPa, shear modulus 281 GPa, Young's modulus 650 GPa, Poisson's ratio 0.16.", "Held at HSE06+D3's lattice and not its own, and with its atoms relaxed, r²SCAN+rVV10 gives a bulk modulus of 331 GPa and a shear modulus of 275 GPa."]}, "run_times": {"this_calculation": ["r²SCAN+rVV10 relaxation in a fixed cell for the elastic constants, 5 runs (52 atoms, 324 k-points): from 84 s (5 steps) to 8.9 min (6 steps) on 16 vCPUs, summing to 18 min.", "HSE06+D3 relaxation in a fixed cell for the elastic constants, 4 runs (52 atoms, 12 k-points): from 2.5 min (5 steps) to 10 min (6 steps) on 16 vCPUs, summing to 24 min.", "r²SCAN+rVV10 single point for the elastic constants, 2 runs (52 atoms, 12 k-points): 15 to 16 s each on 4 vCPUs (Intel Xeon).", "r²SCAN+rVV10 single point for the elastic constants, 2 runs (52 atoms, 12 k-points): 6 to 12 s each on 16 vCPUs.", "r²SCAN+rVV10 single point for the elastic constants, 4 runs (52 atoms, 324 k-points): 27 to 84 s each on 16 vCPUs, summing to 3.3 min.", "Together these used 12 vCPU-hours."]}}